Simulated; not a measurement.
{"material": "amorphous Sn₀.₈Al₀.₂O₁.₉ on 4H-SiC", "family": "amorphous insulators on GaN and silicon carbide", "design": {"channel": "4H-SiC", "host": "Sn", "guest": "Al", "share": 0.2, "nitrogen": 0}, "what": "one periodic stack of amorphous Sn₀.₈Al₀.₂O₁.₉ and 4H-SiC(0001), with two interfaces", "formula": "Al8Sn32C120H24O88Si120", "method": "Quenched from the melt with the learned potential PET-MAD, and partly relaxed in r²SCAN with the channel's inner planes held. The barriers use this stack's line-up, HSE06 edges for the channel, and dielectric-dependent PBE0 edges for the vibrating glass. The channel is two mirrored halves, whose backs are capped with hydrogen and face each other across a gap.", "check_against_measurements": {"summary": "Barriers for holes were compared with 18 photoemission values from three groups, mostly of simple oxides on GaN. A change of insulator within one group's values was 0.63 eV off, against 1.03 eV for predicting no change, but among the metal oxides alone it was hardly better than predicting no change. Barriers for electrons failed the same check (1.6 eV off, no better than no change), and oxynitrides, the interface's own dipole and the other properties are unchecked.", "properties": {"barrier for holes": {"bar": "missed, with an error in a change of 0.63 eV, where 0.5 was allowed and predicting no change gives 1.03", "least_change_taken_as_resolved": "0.65 eV"}}, "failed": {"barrier for electrons": "an error in a change of 1.63 eV, against a bar of 0.50 and 1.60 for predicting no change"}}, "known_limit": "Against 12 measured cases on GaN and SiC, ten of this method's conduction edges were within about 0.8 eV, as often high as low. MgO's was about 3 eV too low, and that of an oxide of Al and Ti 1.5 eV too high. So a change in the barrier for electrons between insulators was no better than predicting none.", "caveats": ["By our own rule, a cell is partly crystallised if its cations' strongest Bragg peak is over half a perfect crystal's. Glassy ones have 0.15 to 0.4 of it, and some lie between.", "The hybrid's gaps of these glasses can miss those of real films by about 2 eV either way. Silica's is 9.9 eV against a measured 8.9 (Afanas'ev and Stesmans, 2000), and MgO's barriers on GaN are 2.3 eV for holes and 0.1 for electrons, against a measured 1.2 and 2.8 (Supardan and colleagues, 2019)."], "quench_ps": 13.8, "partly_crystallised": false, "strongest_bragg_peak_of_the_cations": 0.218, "barriers_ev": {"electrons": -2.212, "holes": 2.529}, "r2scan_gap_at_one_k_point_ev": 0.922, "largest_force_left_ev_angstrom": 0.168, "structure_from_learned_potential": {"lattice_angstrom": [[9.228, 5.328, 0.0], [-9.228, 5.328, 0.0], [0.0, 0.0, 47.652]], "sites_fractional": [["Si", 0.0003, 0.5035, 0.5754], ["Si", 0.1706, 0.8366, 0.5744], ["Si", 0.9986, 0.0016, 0.5742], ["Si", 0.1694, 0.3346, 0.5754], ["Si", 0.3357, 0.6697, 0.5765], ["Si", 0.3341, 0.1681, 0.5759], ["Si", 0.498, 0.4965, 0.5775], ["Si", 0.6658, 0.8343, 0.5757], ["Si", 0.5014, 0.0008, 0.576], ["Si", 0.6682, 0.3345, 0.576], ["Si", 0.8336, 0.6691, 0.5747], ["Si", 0.8344, 0.1697, 0.5755], ["C", 0.1674, 0.6673, 0.5621], ["C", 0.3358, 0.0023, 0.562], ["C", 0.1666, 0.1674, 0.5616], ["C", 0.3345, 0.5019, 0.5628], ["C", 0.5006, 0.8346, 0.562], ["C", 0.5019, 0.3339, 0.5623], ["C", 0.6654, 0.6661, 0.5628], ["C", 0.832, 0.0022, 0.5617], ["C", 0.6678, 0.1679, 0.5625], ["C", 0.834, 0.5023, 0.562], ["C", 0.0013, 0.8352, 0.5618], ["C", 0.0016, 0.3366, 0.5625], ["Si", 0.1668, 0.6663, 0.5225], ["Si", 0.334, 0.0006, 0.5226], ["Si", 0.1668, 0.1669, 0.5224], ["Si", 0.3338, 0.5004, 0.523], ["Si", 0.5, 0.8334, 0.5227], ["Si", 0.5003, 0.3336, 0.5229], ["Si", 0.6658, 0.666, 0.5229], ["Si", 0.8327, 0.0005, 0.5224], ["Si", 0.6665, 0.1666, 0.5227], ["Si", 0.8331, 0.5003, 0.5225], ["Si", 0.0003, 0.8337, 0.5222], ["Si", 0.0004, 0.3341, 0.5227], ["C", 0.1667, 0.5, 0.5092], ["C", 0.3333, 0.8333, 0.5092], ["C", 0.1667, 1.0, 0.5092], ["C", 0.3333, 0.3333, 0.5092], ["C", 0.5, 0.6667, 0.5092], ["C", 0.5, 0.1667, 0.5092], ["C", 0.6667, 0.5, 0.5092], ["C", 0.8333, 0.8333, 0.5092], ["C", 0.6667, 1.0, 0.5092], ["C", 0.8333, 0.3333, 0.5092], ["C", 0.0, 0.6667, 0.5092], ["C", 0.0, 0.1667, 0.5092], ["Si", 0.1667, 0.5, 0.4694], ["Si", 0.3333, 0.8333, 0.4694], ["Si", 0.1667, 1.0, 0.4694], ["Si", 0.3333, 0.3333, 0.4694], ["Si", 0.5, 0.6667, 0.4694], ["Si", 0.5, 0.1667, 0.4694], ["Si", 0.6667, 0.5, 0.4694], ["Si", 0.8333, 0.8333, 0.4694], ["Si", 0.6667, 1.0, 0.4694], ["Si", 0.8333, 0.3333, 0.4694], ["Si", 0.0, 0.6667, 0.4694], ["Si", 0.0, 0.1667, 0.4694], ["C", 0.1667, 0.6667, 0.4562], ["C", 0.3333, 0.0, 0.4562], ["C", 0.1667, 0.1667, 0.4562], ["C", 0.3333, 0.5, 0.4562], ["C", 0.5, 0.8333, 0.4562], ["C", 0.5, 0.3333, 0.4562], ["C", 0.6667, 0.6667, 0.4562], ["C", 0.8333, 0.0, 0.4562], ["C", 0.6667, 0.1667, 0.4562], ["C", 0.8333, 0.5, 0.4562], ["C", 0.0, 0.8333, 0.4562], ["C", 0.0, 0.3333, 0.4562], ["Si", 0.1667, 0.6667, 0.4166], ["Si", 0.3333, 0.0, 0.4166], ["Si", 0.1667, 0.1667, 0.4166], ["Si", 0.3333, 0.5, 0.4166], ["Si", 0.5, 0.8333, 0.4166], ["Si", 0.5, 0.3333, 0.4166], ["Si", 0.6667, 0.6667, 0.4166], ["Si", 0.8333, 0.0, 0.4166], ["Si", 0.6667, 0.1667, 0.4166], ["Si", 0.8333, 0.5, 0.4166], ["Si", 0.0, 0.8333, 0.4166], ["Si", 0.0, 0.3333, 0.4166], ["C", 1.0, 0.5, 0.4035], ["C", 0.1667, 0.8333, 0.4035], ["C", 0.0, 0.0, 0.4035], ["C", 0.1667, 0.3333, 0.4035], ["C", 0.3333, 0.6667, 0.4035], ["C", 0.3333, 0.1667, 0.4035], ["C", 0.5, 0.5, 0.4035], ["C", 0.6667, 0.8333, 0.4035], ["C", 0.5, 1.0, 0.4035], ["C", 0.6667, 0.3333, 0.4035], ["C", 0.8333, 0.6667, 0.4035], ["C", 0.8333, 0.1667, 0.4035], ["Si", 1.0, 0.5, 0.3637], ["Si", 0.1667, 0.8333, 0.3637], ["Si", 0.0, 0.0, 0.3637], ["Si", 0.1667, 0.3333, 0.3637], ["Si", 0.3333, 0.6667, 0.3637], ["Si", 0.3333, 0.1667, 0.3637], ["Si", 0.5, 0.5, 0.3637], ["Si", 0.6667, 0.8333, 0.3637], ["Si", 0.5, 1.0, 0.3637], ["Si", 0.6667, 0.3333, 0.3637], ["Si", 0.8333, 0.6667, 0.3637], ["Si", 0.8333, 0.1667, 0.3637], ["C", 0.1667, 0.6667, 0.3505], ["C", 0.3333, 0.0, 0.3505], ["C", 0.1667, 0.1667, 0.3505], ["C", 0.3333, 0.5, 0.3505], ["C", 0.5, 0.8333, 0.3505], ["C", 0.5, 0.3333, 0.3505], ["C", 0.6667, 0.6667, 0.3505], ["C", 0.8333, 0.0, 0.3505], ["C", 0.6667, 0.1667, 0.3505], ["C", 0.8333, 0.5, 0.3505], ["C", 0.0, 0.8333, 0.3505], ["C", 0.0, 0.3333, 0.3505], ["H", 0.1667, 0.6667, 0.328], ["H", 0.3333, 0.0, 0.328], ["H", 0.1667, 0.1667, 0.328], ["H", 0.3333, 0.5, 0.328], ["H", 0.5, 0.8333, 0.328], ["H", 0.5, 0.3333, 0.328], ["H", 0.6667, 0.6667, 0.328], ["H", 0.8333, 0.0, 0.328], ["H", 0.6667, 0.1667, 0.328], ["H", 0.8333, 0.5, 0.328], ["H", 0.0, 0.8333, 0.328], ["H", 0.0, 0.3333, 0.328], ["Si", 0.0029, 0.5048, 1.0], ["Si", 0.1649, 0.8344, 0.0014], ["Si", 0.9966, 0.9982, 0.9982], ["Si", 0.1668, 0.3356, 0.9998], ["Si", 0.3352, 0.6708, 1.0], ["Si", 0.3334, 0.1685, 0.9984], ["Si", 0.4987, 0.5029, 0.001], ["Si", 0.6652, 0.8394, 0.0004], ["Si", 0.4983, 0.0069, 0.9973], ["Si", 0.6665, 0.3401, 0.9987], ["Si", 0.8309, 0.6706, 0.9998], ["Si", 0.8346, 0.1735, 0.9991], ["C", 0.1679, 0.6686, 0.0136], ["C", 0.3331, 0.0031, 0.0129], ["C", 0.1652, 0.1664, 0.0119], ["C", 0.3326, 0.5029, 0.0136], ["C", 0.4994, 0.8401, 0.0126], ["C", 0.4992, 0.3353, 0.0131], ["C", 0.6656, 0.671, 0.0138], ["C", 0.8338, 0.005, 0.0127], ["C", 0.6654, 0.1715, 0.0119], ["C", 0.8342, 0.5042, 0.0125], ["C", 0.9975, 0.8345, 0.0136], ["C", 0.0011, 0.3378, 0.0133], ["Si", 0.1668, 0.6666, 0.0529], ["Si", 0.334, 0.0011, 0.0523], ["Si", 0.1663, 0.1661, 0.0519], ["Si", 0.3331, 0.5004, 0.0528], ["Si", 0.5, 0.8351, 0.0523], ["Si", 0.4998, 0.3332, 0.0525], ["Si", 0.6667, 0.6676, 0.0529], ["Si", 0.8337, 0.0011, 0.0523], ["Si", 0.666, 0.1673, 0.0519], ["Si", 0.8333, 0.5006, 0.0524], ["Si", 0.9992, 0.8336, 0.0527], ["Si", 0.0, 0.334, 0.0526], ["C", 0.1667, 0.5, 0.0659], ["C", 0.3333, 0.8333, 0.0659], ["C", 0.1667, 1.0, 0.0659], ["C", 0.3333, 0.3333, 0.0659], ["C", 0.5, 0.6667, 0.0659], ["C", 0.5, 0.1667, 0.0659], ["C", 0.6667, 0.5, 0.0659], ["C", 0.8333, 0.8333, 0.0659], ["C", 0.6667, 1.0, 0.0659], ["C", 0.8333, 0.3333, 0.0659], ["C", 0.0, 0.6667, 0.0659], ["C", 0.0, 0.1667, 0.0659], ["Si", 0.1667, 0.5, 0.1057], ["Si", 0.3333, 0.8333, 0.1057], ["Si", 0.1667, 1.0, 0.1057], ["Si", 0.3333, 0.3333, 0.1057], ["Si", 0.5, 0.6667, 0.1057], ["Si", 0.5, 0.1667, 0.1057], ["Si", 0.6667, 0.5, 0.1057], ["Si", 0.8333, 0.8333, 0.1057], ["Si", 0.6667, 1.0, 0.1057], ["Si", 0.8333, 0.3333, 0.1057], ["Si", 0.0, 0.6667, 0.1057], ["Si", 0.0, 0.1667, 0.1057], ["C", 0.1667, 0.6667, 0.1189], ["C", 0.3333, 0.0, 0.1189], ["C", 0.1667, 0.1667, 0.1189], ["C", 0.3333, 0.5, 0.1189], ["C", 0.5, 0.8333, 0.1189], ["C", 0.5, 0.3333, 0.1189], ["C", 0.6667, 0.6667, 0.1189], ["C", 0.8333, 0.0, 0.1189], ["C", 0.6667, 0.1667, 0.1189], ["C", 0.8333, 0.5, 0.1189], ["C", 0.0, 0.8333, 0.1189], ["C", 0.0, 0.3333, 0.1189], ["Si", 0.1667, 0.6667, 0.1585], ["Si", 0.3333, 0.0, 0.1585], ["Si", 0.1667, 0.1667, 0.1585], ["Si", 0.3333, 0.5, 0.1585], ["Si", 0.5, 0.8333, 0.1585], ["Si", 0.5, 0.3333, 0.1585], ["Si", 0.6667, 0.6667, 0.1585], ["Si", 0.8333, 0.0, 0.1585], ["Si", 0.6667, 0.1667, 0.1585], ["Si", 0.8333, 0.5, 0.1585], ["Si", 0.0, 0.8333, 0.1585], ["Si", 0.0, 0.3333, 0.1585], ["C", 1.0, 0.5, 0.1716], ["C", 0.1667, 0.8333, 0.1716], ["C", 0.0, 0.0, 0.1716], ["C", 0.1667, 0.3333, 0.1716], ["C", 0.3333, 0.6667, 0.1716], ["C", 0.3333, 0.1667, 0.1716], ["C", 0.5, 0.5, 0.1716], ["C", 0.6667, 0.8333, 0.1716], ["C", 0.5, 1.0, 0.1716], ["C", 0.6667, 0.3333, 0.1716], ["C", 0.8333, 0.6667, 0.1716], ["C", 0.8333, 0.1667, 0.1716], ["Si", 1.0, 0.5, 0.2114], ["Si", 0.1667, 0.8333, 0.2114], ["Si", 0.0, 0.0, 0.2114], ["Si", 0.1667, 0.3333, 0.2114], ["Si", 0.3333, 0.6667, 0.2114], ["Si", 0.3333, 0.1667, 0.2114], ["Si", 0.5, 0.5, 0.2114], ["Si", 0.6667, 0.8333, 0.2114], ["Si", 0.5, 1.0, 0.2114], ["Si", 0.6667, 0.3333, 0.2114], ["Si", 0.8333, 0.6667, 0.2114], ["Si", 0.8333, 0.1667, 0.2114], ["C", 0.1667, 0.6667, 0.2246], ["C", 0.3333, 0.0, 0.2246], ["C", 0.1667, 0.1667, 0.2246], ["C", 0.3333, 0.5, 0.2246], ["C", 0.5, 0.8333, 0.2246], ["C", 0.5, 0.3333, 0.2246], ["C", 0.6667, 0.6667, 0.2246], ["C", 0.8333, 0.0, 0.2246], ["C", 0.6667, 0.1667, 0.2246], ["C", 0.8333, 0.5, 0.2246], ["C", 0.0, 0.8333, 0.2246], ["C", 0.0, 0.3333, 0.2246], ["H", 0.1667, 0.6667, 0.247], ["H", 0.3333, 0.0, 0.247], ["H", 0.1667, 0.1667, 0.247], ["H", 0.3333, 0.5, 0.247], ["H", 0.5, 0.8333, 0.247], ["H", 0.5, 0.3333, 0.247], ["H", 0.6667, 0.6667, 0.247], ["H", 0.8333, 0.0, 0.247], ["H", 0.6667, 0.1667, 0.247], ["H", 0.8333, 0.5, 0.247], ["H", 0.0, 0.8333, 0.247], ["H", 0.0, 0.3333, 0.247], ["Sn", 0.4877, 0.6277, 0.6781], ["O", 0.1869, 0.9794, 0.7011], ["Sn", 0.6375, 0.5005, 0.9398], ["O", 0.8739, 0.0076, 0.6593], ["O", 0.7154, 0.2072, 0.6711], ["O", 0.0513, 0.637, 0.7116], ["Sn", 0.5179, 0.922, 0.8168], ["Sn", 0.7321, 0.7036, 0.7291], ["O", 0.9613, 0.0309, 0.7572], ["O", 0.4945, 0.0149, 0.9628], ["O", 0.4913, 0.0755, 0.8918], ["O", 0.1828, 0.7227, 0.6573], ["O", 0.3957, 0.2387, 0.8459], ["O", 0.4924, 0.315, 0.9168], ["O", 0.7254, 0.6312, 0.8209], ["Sn", 0.1853, 0.4398, 0.8062], ["O", 0.7278, 0.2558, 0.9159], ["O", 0.2595, 0.8748, 0.8568], ["Sn", 0.368, 0.3159, 0.6391], ["O", 0.4756, 0.5197, 0.8632], ["O", 0.9636, 0.6761, 0.8589], ["Sn", 0.8977, 0.2294, 0.6939], ["O", 0.1691, 0.9082, 0.7588], ["O", 0.386, 0.5093, 0.9169], ["O", 0.6305, 0.8347, 0.8056], ["O", 0.6657, 0.8434, 0.9659], ["O", 0.9922, 0.7365, 0.8047], ["Sn", 0.0157, 0.1725, 0.6338], ["Sn", 0.6626, 0.3311, 0.7455], ["Sn", 0.4785, 0.7019, 0.9353], ["O", 0.9901, 0.5353, 0.9123], ["Al", 0.7895, 0.5762, 0.7905], ["O", 0.1822, 0.6247, 0.7657], ["O", 0.8561, 0.4785, 0.7678], ["Sn", 0.1327, 0.7139, 0.9354], ["Sn", 0.1426, 0.7251, 0.8297], ["O", 0.0851, 0.3757, 0.7168], ["O", 0.1712, 0.3256, 0.6097], ["Sn", 0.5391, 0.3892, 0.8756], ["O", 0.8155, 0.725, 0.7671], ["O", 0.4888, 0.4823, 0.6111], ["O", 0.1629, 0.1536, 0.6571], ["O", 0.7554, 0.0615, 0.8665], ["Al", 0.5315, 0.1723, 0.6771], ["Sn", 0.0117, 0.9132, 0.7797], ["O", 0.8487, 0.1864, 0.6104], ["O", 0.0292, 0.298, 0.9126], ["O", 0.7324, 0.5144, 0.7189], ["O", 0.32, 0.8446, 0.7994], ["O", 0.8983, 0.7884, 0.7036], ["O", 0.0119, 0.515, 0.965], ["O", 0.9812, 0.7648, 0.9164], ["O", 0.9798, 0.9975, 0.6084], ["O", 0.9886, 0.5096, 0.6107], ["Al", 0.0418, 0.9953, 0.6807], ["O", 0.6901, 0.3572, 0.8569], ["O", 0.7274, 0.7946, 0.8628], ["O", 0.2203, 0.182, 0.9059], ["O", 0.1783, 0.8339, 0.6087], ["Sn", 0.8047, 0.8246, 0.6362], ["O", 0.3363, 0.6763, 0.9657], ["O", 0.5681, 0.8637, 0.9057], ["Al", 0.8879, 0.6149, 0.6952], ["O", 0.3291, 0.1665, 0.6094], ["Sn", 0.0152, 0.6924, 0.6336], ["Sn", 0.6957, 0.1981, 0.876], ["O", 0.4527, 0.7853, 0.85], ["O", 0.4949, 0.5061, 0.967], ["O", 0.9909, 0.109, 0.7046], ["Sn", 0.3274, 0.081, 0.7348], ["O", 0.8151, 0.6736, 0.9652], ["O", 0.6112, 0.4083, 0.7846], ["O", 0.5194, 0.3032, 0.6593], ["O", 0.6619, 0.6938, 0.9266], ["O", 0.9849, 0.3213, 0.6567], ["O", 0.8398, 0.1879, 0.9655], ["O", 0.1574, 0.8306, 0.9679], ["O", 0.2941, 0.7131, 0.914], ["O", 0.5193, 0.1996, 0.7139], ["O", 0.6771, 0.6772, 0.6634], ["O", 0.8455, 0.6831, 0.6096], ["O", 0.8229, 0.2977, 0.7278], ["Sn", 0.3939, 0.8615, 0.8844], ["O", 0.9907, 0.8428, 0.6546], ["Sn", 0.214, 0.3345, 0.9271], ["O", 0.7231, 0.5238, 0.9003], ["O", 0.0864, 0.5252, 0.8264], ["Sn", 0.0189, 0.4789, 0.7443], ["Al", 0.8134, 0.8372, 0.9462], ["O", 0.2527, 0.9448, 0.9186], ["Sn", 0.91, 0.343, 0.9366], ["O", 0.6661, 0.8344, 0.6097], ["Al", 0.7381, 0.9196, 0.8884], ["Sn", 0.4403, 0.1189, 0.9339], ["Sn", 0.8214, 0.3418, 0.6373], ["Sn", 0.3802, 0.8446, 0.6365], ["O", 0.0735, 0.3427, 0.7713], ["O", 0.2923, 0.2432, 0.7414], ["O", 0.8755, 0.9496, 0.9137], ["O", 0.4911, 0.1468, 0.7661], ["Sn", 0.2488, 0.8223, 0.6943], ["O", 0.3359, 0.4433, 0.6656], ["O", 0.5742, 0.1224, 0.8242], ["O", 0.5418, 0.6674, 0.7191], ["O", 0.3381, 0.6801, 0.6104], ["O", 0.6686, 0.3565, 0.9641], ["O", 0.3385, 0.1713, 0.9642], ["Sn", 0.1726, 0.1372, 0.8373], ["Al", 0.2614, 0.8083, 0.7636], ["Sn", 0.0804, 0.9772, 0.9076], ["O", 0.1615, 0.3385, 0.9662], ["O", 0.8761, 0.5331, 0.6612], ["Sn", 0.551, 0.6607, 0.8326], ["O", 0.2524, 0.1107, 0.8008], ["O", 0.4322, 0.7763, 0.673], ["Sn", 0.0992, 0.2199, 0.7407], ["O", 0.3993, 0.9911, 0.668], ["O", 0.9746, 0.9711, 0.9645], ["O", 0.0592, 0.976, 0.8654], ["O", 0.123, 0.2868, 0.8348], ["O", 0.505, 0.0012, 0.6101], ["Al", 0.9049, 0.6112, 0.8929], ["O", 0.3556, 0.8886, 0.7311], ["Sn", 0.8902, 0.8013, 0.8421], ["O", 0.9742, 0.9749, 0.8167], ["O", 0.3942, 0.5441, 0.8044], ["O", 0.6809, 0.3372, 0.61], ["Sn", 0.4712, 0.2187, 0.8057]]}, "structure_after_r2scan": {"lattice_angstrom": [[9.228, 5.328, 0.0], [-9.228, 5.328, 0.0], [0.0, 0.0, 47.652]], "sites_fractional": [["Si", 0.0001, 0.5017, 0.5752], ["Si", 0.1697, 0.8341, 0.5743], ["Si", 0.9981, 0.9995, 0.5741], ["Si", 0.1707, 0.3335, 0.5749], ["Si", 0.3355, 0.6669, 0.5759], ["Si", 0.3342, 0.1648, 0.5751], ["Si", 0.4994, 0.4944, 0.5774], ["Si", 0.6652, 0.8326, 0.5755], ["Si", 0.5014, 0.9992, 0.5754], ["Si", 0.6689, 0.332, 0.5763], ["Si", 0.8324, 0.6674, 0.5748], ["Si", 0.8357, 0.1685, 0.5749], ["C", 0.1674, 0.6658, 0.5622], ["C", 0.3349, 0.9994, 0.5618], ["C", 0.1665, 0.1652, 0.5617], ["C", 0.336, 0.5004, 0.5629], ["C", 0.5004, 0.8328, 0.562], ["C", 0.5021, 0.3316, 0.5625], ["C", 0.6651, 0.6647, 0.563], ["C", 0.8322, 0.0002, 0.5618], ["C", 0.6683, 0.1663, 0.5625], ["C", 0.8335, 0.501, 0.5624], ["C", 0.0009, 0.8333, 0.5622], ["C", 0.0028, 0.3357, 0.5625], ["Si", 0.1668, 0.6661, 0.5224], ["Si", 0.3337, 0.9999, 0.5223], ["Si", 0.1666, 0.1663, 0.5222], ["Si", 0.3341, 0.5002, 0.5228], ["Si", 0.5001, 0.8331, 0.5225], ["Si", 0.5007, 0.3332, 0.5228], ["Si", 0.6658, 0.6656, 0.5228], ["Si", 0.8326, 0.0002, 0.5222], ["Si", 0.6666, 0.1663, 0.5226], ["Si", 0.8329, 0.5001, 0.5225], ["Si", 0.0003, 0.8334, 0.5222], ["Si", 0.0007, 0.3341, 0.5225], ["C", 0.1667, 0.5, 0.5092], ["C", 0.3333, 0.8333, 0.5092], ["C", 0.1667, 1.0, 0.5092], ["C", 0.3333, 0.3333, 0.5092], ["C", 0.5, 0.6667, 0.5092], ["C", 0.5, 0.1667, 0.5092], ["C", 0.6667, 0.5, 0.5092], ["C", 0.8333, 0.8333, 0.5092], ["C", 0.6667, 1.0, 0.5092], ["C", 0.8333, 0.3333, 0.5092], ["C", 0.0, 0.6667, 0.5092], ["C", 0.0, 0.1667, 0.5092], ["Si", 0.1667, 0.5, 0.4694], ["Si", 0.3333, 0.8333, 0.4694], ["Si", 0.1667, 1.0, 0.4694], ["Si", 0.3333, 0.3333, 0.4694], ["Si", 0.5, 0.6667, 0.4694], ["Si", 0.5, 0.1667, 0.4694], ["Si", 0.6667, 0.5, 0.4694], ["Si", 0.8333, 0.8333, 0.4694], ["Si", 0.6667, 1.0, 0.4694], ["Si", 0.8333, 0.3333, 0.4694], ["Si", 0.0, 0.6667, 0.4694], ["Si", 0.0, 0.1667, 0.4694], ["C", 0.1667, 0.6667, 0.4562], ["C", 0.3333, 0.0, 0.4562], ["C", 0.1667, 0.1667, 0.4562], ["C", 0.3333, 0.5, 0.4562], ["C", 0.5, 0.8333, 0.4562], ["C", 0.5, 0.3333, 0.4562], ["C", 0.6667, 0.6667, 0.4562], ["C", 0.8333, 0.0, 0.4562], ["C", 0.6667, 0.1667, 0.4562], ["C", 0.8333, 0.5, 0.4562], ["C", 0.0, 0.8333, 0.4562], ["C", 0.0, 0.3333, 0.4562], ["Si", 0.1667, 0.6667, 0.4166], ["Si", 0.3333, 0.0, 0.4166], ["Si", 0.1667, 0.1667, 0.4166], ["Si", 0.3333, 0.5, 0.4166], ["Si", 0.5, 0.8333, 0.4166], ["Si", 0.5, 0.3333, 0.4166], ["Si", 0.6667, 0.6667, 0.4166], ["Si", 0.8333, 0.0, 0.4166], ["Si", 0.6667, 0.1667, 0.4166], ["Si", 0.8333, 0.5, 0.4166], ["Si", 0.0, 0.8333, 0.4166], ["Si", 0.0, 0.3333, 0.4166], ["C", 1.0, 0.5, 0.4035], ["C", 0.1667, 0.8333, 0.4035], ["C", 0.0, 0.0, 0.4035], ["C", 0.1667, 0.3333, 0.4035], ["C", 0.3333, 0.6667, 0.4035], ["C", 0.3333, 0.1667, 0.4035], ["C", 0.5, 0.5, 0.4035], ["C", 0.6667, 0.8333, 0.4035], ["C", 0.5, 1.0, 0.4035], ["C", 0.6667, 0.3333, 0.4035], ["C", 0.8333, 0.6667, 0.4035], ["C", 0.8333, 0.1667, 0.4035], ["Si", 1.0, 0.5, 0.3637], ["Si", 0.1667, 0.8333, 0.3637], ["Si", 0.0, 0.0, 0.3637], ["Si", 0.1667, 0.3333, 0.3637], ["Si", 0.3333, 0.6667, 0.3637], ["Si", 0.3333, 0.1667, 0.3637], ["Si", 0.5, 0.5, 0.3637], ["Si", 0.6667, 0.8333, 0.3637], ["Si", 0.5, 1.0, 0.3637], ["Si", 0.6667, 0.3333, 0.3637], ["Si", 0.8333, 0.6667, 0.3637], ["Si", 0.8333, 0.1667, 0.3637], ["C", 0.1667, 0.6667, 0.3505], ["C", 0.3333, 0.0, 0.3505], ["C", 0.1667, 0.1667, 0.3505], ["C", 0.3333, 0.5, 0.3505], ["C", 0.5, 0.8333, 0.3505], ["C", 0.5, 0.3333, 0.3505], ["C", 0.6667, 0.6667, 0.3505], ["C", 0.8333, 0.0, 0.3505], ["C", 0.6667, 0.1667, 0.3505], ["C", 0.8333, 0.5, 0.3505], ["C", 0.0, 0.8333, 0.3505], ["C", 0.0, 0.3333, 0.3505], ["H", 0.1667, 0.6667, 0.328], ["H", 0.3333, 0.0, 0.328], ["H", 0.1667, 0.1667, 0.328], ["H", 0.3333, 0.5, 0.328], ["H", 0.5, 0.8333, 0.328], ["H", 0.5, 0.3333, 0.328], ["H", 0.6667, 0.6667, 0.328], ["H", 0.8333, 0.0, 0.328], ["H", 0.6667, 0.1667, 0.328], ["H", 0.8333, 0.5, 0.328], ["H", 0.0, 0.8333, 0.328], ["H", 0.0, 0.3333, 0.328], ["Si", 0.001, 0.4993, 0.0003], ["Si", 0.1639, 0.8307, 0.0003], ["Si", 0.9938, 0.9937, 0.9987], ["Si", 0.1644, 0.3335, 0.0006], ["Si", 0.333, 0.667, 0.0001], ["Si", 0.3308, 0.1676, 0.999], ["Si", 0.5002, 0.5006, 0.0012], ["Si", 0.6637, 0.8336, 0.0001], ["Si", 0.4975, 0.0044, 0.9976], ["Si", 0.6667, 0.3354, 0.9992], ["Si", 0.8314, 0.6661, 0.0004], ["Si", 0.8332, 0.1674, 0.9997], ["C", 0.1667, 0.6658, 0.0133], ["C", 0.3311, 0.0011, 0.0121], ["C", 0.163, 0.1642, 0.0119], ["C", 0.3329, 0.5006, 0.0132], ["C", 0.4982, 0.8364, 0.0119], ["C", 0.4985, 0.3323, 0.0129], ["C", 0.6659, 0.6677, 0.0138], ["C", 0.8312, 0.9995, 0.0129], ["C", 0.6651, 0.1675, 0.012], ["C", 0.8338, 0.5004, 0.0126], ["C", 0.9984, 0.8316, 0.0133], ["C", 0.9989, 0.3335, 0.0136], ["Si", 0.1666, 0.6662, 0.0529], ["Si", 0.3332, 0.0006, 0.0523], ["Si", 0.1657, 0.1656, 0.0523], ["Si", 0.3333, 0.5003, 0.0529], ["Si", 0.4998, 0.8345, 0.0523], ["Si", 0.4996, 0.3326, 0.0526], ["Si", 0.6668, 0.6671, 0.053], ["Si", 0.833, 0.9997, 0.0525], ["Si", 0.6659, 0.1665, 0.0521], ["Si", 0.8335, 0.5, 0.0526], ["Si", 0.9995, 0.833, 0.0527], ["Si", 0.9996, 0.3333, 0.0529], ["C", 0.1667, 0.5, 0.0659], ["C", 0.3333, 0.8333, 0.0659], ["C", 0.1667, 1.0, 0.0659], ["C", 0.3333, 0.3333, 0.0659], ["C", 0.5, 0.6667, 0.0659], ["C", 0.5, 0.1667, 0.0659], ["C", 0.6667, 0.5, 0.0659], ["C", 0.8333, 0.8333, 0.0659], ["C", 0.6667, 1.0, 0.0659], ["C", 0.8333, 0.3333, 0.0659], ["C", 0.0, 0.6667, 0.0659], ["C", 0.0, 0.1667, 0.0659], ["Si", 0.1667, 0.5, 0.1057], ["Si", 0.3333, 0.8333, 0.1057], ["Si", 0.1667, 1.0, 0.1057], ["Si", 0.3333, 0.3333, 0.1057], ["Si", 0.5, 0.6667, 0.1057], ["Si", 0.5, 0.1667, 0.1057], ["Si", 0.6667, 0.5, 0.1057], ["Si", 0.8333, 0.8333, 0.1057], ["Si", 0.6667, 1.0, 0.1057], ["Si", 0.8333, 0.3333, 0.1057], ["Si", 0.0, 0.6667, 0.1057], ["Si", 0.0, 0.1667, 0.1057], ["C", 0.1667, 0.6667, 0.1189], ["C", 0.3333, 0.0, 0.1189], ["C", 0.1667, 0.1667, 0.1189], ["C", 0.3333, 0.5, 0.1189], ["C", 0.5, 0.8333, 0.1189], ["C", 0.5, 0.3333, 0.1189], ["C", 0.6667, 0.6667, 0.1189], ["C", 0.8333, 0.0, 0.1189], ["C", 0.6667, 0.1667, 0.1189], ["C", 0.8333, 0.5, 0.1189], ["C", 0.0, 0.8333, 0.1189], ["C", 0.0, 0.3333, 0.1189], ["Si", 0.1667, 0.6667, 0.1585], ["Si", 0.3333, 0.0, 0.1585], ["Si", 0.1667, 0.1667, 0.1585], ["Si", 0.3333, 0.5, 0.1585], ["Si", 0.5, 0.8333, 0.1585], ["Si", 0.5, 0.3333, 0.1585], ["Si", 0.6667, 0.6667, 0.1585], ["Si", 0.8333, 0.0, 0.1585], ["Si", 0.6667, 0.1667, 0.1585], ["Si", 0.8333, 0.5, 0.1585], ["Si", 0.0, 0.8333, 0.1585], ["Si", 0.0, 0.3333, 0.1585], ["C", 1.0, 0.5, 0.1716], ["C", 0.1667, 0.8333, 0.1716], ["C", 0.0, 0.0, 0.1716], ["C", 0.1667, 0.3333, 0.1716], ["C", 0.3333, 0.6667, 0.1716], ["C", 0.3333, 0.1667, 0.1716], ["C", 0.5, 0.5, 0.1716], ["C", 0.6667, 0.8333, 0.1716], ["C", 0.5, 1.0, 0.1716], ["C", 0.6667, 0.3333, 0.1716], ["C", 0.8333, 0.6667, 0.1716], ["C", 0.8333, 0.1667, 0.1716], ["Si", 1.0, 0.5, 0.2114], ["Si", 0.1667, 0.8333, 0.2114], ["Si", 0.0, 0.0, 0.2114], ["Si", 0.1667, 0.3333, 0.2114], ["Si", 0.3333, 0.6667, 0.2114], ["Si", 0.3333, 0.1667, 0.2114], ["Si", 0.5, 0.5, 0.2114], ["Si", 0.6667, 0.8333, 0.2114], ["Si", 0.5, 1.0, 0.2114], ["Si", 0.6667, 0.3333, 0.2114], ["Si", 0.8333, 0.6667, 0.2114], ["Si", 0.8333, 0.1667, 0.2114], ["C", 0.1667, 0.6667, 0.2246], ["C", 0.3333, 0.0, 0.2246], ["C", 0.1667, 0.1667, 0.2246], ["C", 0.3333, 0.5, 0.2246], ["C", 0.5, 0.8333, 0.2246], ["C", 0.5, 0.3333, 0.2246], ["C", 0.6667, 0.6667, 0.2246], ["C", 0.8333, 0.0, 0.2246], ["C", 0.6667, 0.1667, 0.2246], ["C", 0.8333, 0.5, 0.2246], ["C", 0.0, 0.8333, 0.2246], ["C", 0.0, 0.3333, 0.2246], ["H", 0.1667, 0.6667, 0.247], ["H", 0.3333, 0.0, 0.247], ["H", 0.1667, 0.1667, 0.247], ["H", 0.3333, 0.5, 0.247], ["H", 0.5, 0.8333, 0.247], ["H", 0.5, 0.3333, 0.247], ["H", 0.6667, 0.6667, 0.247], ["H", 0.8333, 0.0, 0.247], ["H", 0.6667, 0.1667, 0.247], ["H", 0.8333, 0.5, 0.247], ["H", 0.0, 0.8333, 0.247], ["H", 0.0, 0.3333, 0.247], ["Sn", 0.4857, 0.6046, 0.6796], ["O", 0.1991, 0.9403, 0.701], ["Sn", 0.6503, 0.4856, 0.9396], ["O", 0.8574, 0.0245, 0.657], ["O", 0.7216, 0.193, 0.6702], ["O", 0.0623, 0.5776, 0.7111], ["Sn", 0.5235, 0.8724, 0.8187], ["Sn", 0.7316, 0.6411, 0.7282], ["O", 0.9584, 0.9706, 0.7581], ["O", 0.4905, 0.0119, 0.963], ["O", 0.5083, 0.0506, 0.8921], ["O", 0.171, 0.7153, 0.6566], ["O", 0.4114, 0.1958, 0.8464], ["O", 0.5127, 0.2907, 0.9167], ["O", 0.7376, 0.5834, 0.8215], ["Sn", 0.1963, 0.3858, 0.8055], ["O", 0.7783, 0.2481, 0.9136], ["O", 0.2757, 0.8381, 0.8544], ["Sn", 0.3827, 0.3068, 0.6379], ["O", 0.4881, 0.4744, 0.8636], ["O", 0.98, 0.6274, 0.8597], ["Sn", 0.8963, 0.176, 0.6901], ["O", 0.1736, 0.8545, 0.7593], ["O", 0.3873, 0.461, 0.9184], ["O", 0.6346, 0.7853, 0.8061], ["O", 0.6609, 0.8239, 0.9653], ["O", 0.9987, 0.6686, 0.8031], ["Sn", 0.0281, 0.1746, 0.6329], ["Sn", 0.673, 0.2731, 0.745], ["Sn", 0.4736, 0.659, 0.9354], ["O", 0.0275, 0.4985, 0.9125], ["Al", 0.802, 0.5208, 0.7912], ["O", 0.192, 0.5705, 0.7645], ["O", 0.8646, 0.4179, 0.7671], ["Sn", 0.1567, 0.6779, 0.9389], ["Sn", 0.1538, 0.674, 0.8299], ["O", 0.0862, 0.3141, 0.7158], ["O", 0.1793, 0.3266, 0.6094], ["Sn", 0.562, 0.3514, 0.8756], ["O", 0.8141, 0.6612, 0.7668], ["O", 0.4955, 0.4784, 0.6113], ["O", 0.1698, 0.1411, 0.6563], ["O", 0.7564, 0.0101, 0.8659], ["Al", 0.5368, 0.147, 0.6764], ["Sn", 0.0059, 0.8441, 0.7787], ["O", 0.8552, 0.1858, 0.61], ["O", 0.0571, 0.2343, 0.9157], ["O", 0.7354, 0.4519, 0.7192], ["O", 0.3287, 0.7893, 0.7993], ["O", 0.9061, 0.723, 0.7062], ["O", 0.0135, 0.4993, 0.9652], ["O", 0.9987, 0.7159, 0.917], ["O", 0.9795, 0.9952, 0.6089], ["O", 0.9882, 0.5066, 0.6107], ["Al", 0.0841, 0.9863, 0.6796], ["O", 0.706, 0.313, 0.8564], ["O", 0.7363, 0.7496, 0.8627], ["O", 0.2442, 0.1204, 0.9118], ["O", 0.1737, 0.8276, 0.6093], ["Sn", 0.8041, 0.8331, 0.6364], ["O", 0.331, 0.667, 0.9649], ["O", 0.575, 0.8319, 0.9065], ["Al", 0.8981, 0.5585, 0.6971], ["O", 0.3289, 0.1563, 0.6089], ["Sn", 0.0015, 0.6829, 0.6338], ["Sn", 0.7151, 0.1579, 0.8775], ["O", 0.4584, 0.7394, 0.8517], ["O", 0.5021, 0.5027, 0.9666], ["O", 0.9912, 0.0498, 0.7033], ["Sn", 0.335, 0.0321, 0.736], ["O", 0.8185, 0.6658, 0.9654], ["O", 0.6259, 0.3571, 0.7857], ["O", 0.517, 0.279, 0.6608], ["O", 0.6665, 0.6711, 0.9254], ["O", 0.9953, 0.3153, 0.6577], ["O", 0.84, 0.1719, 0.966], ["O", 0.16, 0.82, 0.9662], ["O", 0.3045, 0.6691, 0.9126], ["O", 0.5212, 0.1548, 0.7138], ["O", 0.6823, 0.6987, 0.6659], ["O", 0.8404, 0.6826, 0.6103], ["O", 0.8254, 0.2323, 0.7268], ["Sn", 0.4023, 0.8327, 0.8859], ["O", 0.9834, 0.8408, 0.6551], ["Sn", 0.2395, 0.2788, 0.9342], ["O", 0.7424, 0.4988, 0.8999], ["O", 0.1075, 0.4766, 0.8272], ["Sn", 0.0283, 0.4208, 0.7436], ["Al", 0.8121, 0.8212, 0.9476], ["O", 0.2687, 0.8927, 0.9163], ["Sn", 0.9536, 0.3126, 0.9367], ["O", 0.6637, 0.8327, 0.6098], ["Al", 0.7385, 0.8696, 0.8888], ["Sn", 0.419, 0.0885, 0.9328], ["Sn", 0.8263, 0.329, 0.6366], ["Sn", 0.3609, 0.8363, 0.6335], ["O", 0.0785, 0.2872, 0.7708], ["O", 0.2861, 0.1844, 0.7425], ["O", 0.8839, 0.9076, 0.9131], ["O", 0.5025, 0.099, 0.7661], ["Sn", 0.2579, 0.7767, 0.6945], ["O", 0.343, 0.4203, 0.666], ["O", 0.5905, 0.0759, 0.8231], ["O", 0.5431, 0.6142, 0.7205], ["O", 0.3368, 0.6728, 0.6103], ["O", 0.6687, 0.3463, 0.9647], ["O", 0.3283, 0.1734, 0.9634], ["Sn", 0.1898, 0.0818, 0.837], ["Al", 0.267, 0.7544, 0.7637], ["Sn", 0.0813, 0.9231, 0.9084], ["O", 0.1597, 0.3389, 0.9663], ["O", 0.8742, 0.5136, 0.6607], ["Sn", 0.5602, 0.6139, 0.833], ["O", 0.2736, 0.0601, 0.8012], ["O", 0.4, 0.7276, 0.6759], ["Sn", 0.0916, 0.1564, 0.74], ["O", 0.41, 0.9645, 0.6677], ["O", 0.9716, 0.9646, 0.9649], ["O", 0.0686, 0.9315, 0.8665], ["O", 0.1319, 0.2243, 0.8319], ["O", 0.501, 0.9966, 0.6097], ["Al", 0.9252, 0.5597, 0.8947], ["O", 0.3607, 0.8424, 0.7317], ["Sn", 0.8989, 0.7477, 0.8441], ["O", 0.9927, 0.9114, 0.8168], ["O", 0.4054, 0.4929, 0.8046], ["O", 0.6829, 0.3315, 0.6105], ["Sn", 0.4883, 0.1732, 0.8067]]}, "definitions": "The barrier for holes is the channel's valence edge less the insulator's, and that for electrons is the insulator's conduction edge less the channel's. By our own rule, the glass's valence edge passes over one filled level for every 20 anions, which in oxides usually puts it 0.2 to 0.7 eV under the highest, and with nitrogen can put it further. Its conduction edge passes over up to as many empty levels that are spread over fewer than ten atoms.", "run_times": ["r²SCAN and HSE06 on the channel's crystal (8 atoms): 8 s on 16 vCPUs (Intel Xeon).", "melt, quench and vibrations of the glass with PET-MAD, 6 runs (116 atoms): 1,803 to 2,078 s each on 4 vCPUs (AMD EPYC).", "r²SCAN relaxation of the glass in the DFT code, 6 runs (116 atoms): 131 to 1,586 s each on 16 vCPUs (AMD EPYC, Intel Xeon).", "levels of the glass in the DFT code, once with HSE06 and twice with dielectric-dependent PBE0, 6 runs (116 atoms): 427 to 1,094 s each on 16 vCPUs (AMD EPYC, Intel Xeon).", "melt and quench of the insulator on the channel with PET-MAD, 10 runs (296 atoms): 557 to 1,936 s each on 16 vCPUs (AMD EPYC, Intel Xeon).", "r²SCAN relaxation of the stack in the DFT code, 10 runs (392 atoms): 195 to 640 s each on 16 vCPUs (AMD EPYC, Intel Xeon)."]}